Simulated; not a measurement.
{"formula": "Cr5Si3", "space_group": "I4/mcm", "property": "surface energy and work function", "of": {"face": "(1 0 1)", "termination": "Cr, with Si at 0.38 Å beneath it as cut"}, "method": {"name": "r²SCAN on a slab", "program": "dft", "known_error": "In our r²SCAN tests on four faces of Fe and Ni, work functions were 0.25 to 1.0 eV too low, and Fe's mean surface energy matched measurement; other magnets' are untested."}, "notes": ["The slab was started in the crystal's magnetic order, and no other was tried at the face.", "The surface stress is rough: in our test on one face of a metal, it went from 0.8 to 1.9 N/m with the mesh and the thickness.", "The moments are sizes, for each element's outermost atoms, however deep those lie. Each is within a sphere whose radius is about 0.4 of its atom's shortest bond, so a change in that bond at the face changes the value by that alone.", "The cut breaks 34.0 Cr–Si (2.43 to 2.65 Å), 31.9 Cr–Cr (2.32 to 3.07 Å) and 2.1 Si–Si (2.32 Å) bonds per nm², for the two new faces together.", "The slab is bare and stoichiometric. A learned potential (PET-OMat) chose its cut and starting positions, from which r²SCAN relaxed it. A reconstruction may have been missed, and no other thickness was tried.", "The remaining notes are on the crystal's structure and ground state.", "A real form can lie above another if it is made at high pressure or temperature. DFT can also misrank two forms, as r²SCAN puts rutile above anatase, and hcp Co above bcc.", "r²SCAN puts the magnetic metals Cr, Fe and Co too low in energy beside many of their compounds, so one that has been made can seem unstable, most of all where that element is among its competing phases.", "r²SCAN can give a metal moments that are too large, or that the real one lacks, and can choose the wrong order."], "caution": "The crystal's structure or ground state is in some doubt; see the notes after the results.", "values": {"surface_energy_J_per_m2": 1.86, "work_function_eV": 4.42, "tensile_surface_stress_averaged_over_directions_N_per_m": -1.2, "outer_atoms_move_out_from_slab_middle_A": {"Cr": -0.21}, "moment_within_spheres_of_topmost_atoms_μB": {"Cr": 3.07}, "their_moment_within_spheres_in_the_crystal_μB": {"Cr": 2.34}}, "structure": {"cell": {"a": 9.171, "c": 4.637}, "sites": [["Cr", "4b", 0, 0.5, 0.25], ["Cr", "16k", 0.078, 0.2262, 0], ["Si", "4a", 0, 0, 0.25], ["Si", "8h", 0.1647, 0.6647, 0]], "relaxed_in": "r²SCAN", "starting_structure": "a measured one from the Crystallography Open Database", "slab": {"atoms": 48, "thickness_A": 12.4, "surface_cell": {"a": 6.89, "b": 6.89, "gamma": 82.9}}}, "ground_state": {"method": "r²SCAN", "program": "dft", "energy_above_hull_meV_per_atom": 26, "magnetic_order": "antiferromagnetic"}, "notes_on_the_results": {"notes": ["The remaining notes are on the crystal's structure and ground state.", "The crystal lies 26 meV per atom above another structure of this formula, one built by analogy with a form of Mn₅Si₃, in space group P6_3/mcm.", "In its magnetic order, a distortion strains the crystal by up to 0.6% and shifts atoms by up to 0.04 Å, which is averaged out in the structure that is given."]}, "run_times": {"this_property": ["The learned potential PET-OMat, first guess at the structure, which DFT may not use (16 atoms): 8 s on 4 vCPUs (AMD EPYC).", "The learned potential PET-OMat, screening and relaxations of candidate slabs, 3 runs (at most 96 atoms): from 69 s (1 face) to 2.5 min (12 faces) on 16 vCPUs, summing to 5.0 min.", "r²SCAN relaxation in a fixed cell, with its SCF unconverged (48 atoms, 32 k-points, spin-polarised, cell with vacuum): 14 min on 16 vCPUs (AMD EPYC).", "r²SCAN relaxation in a fixed cell (48 atoms, 32 k-points, spin-polarised, cell with vacuum, 8 steps): 62 min on 32 vCPUs (AMD EPYC).", "r²SCAN relaxation in a fixed cell, 3 runs (spin-polarised, cell with vacuum): from 24 min (32 atoms, 64 k-points, 7 steps) to 63 min (48 atoms, 36 k-points, 11 steps) on 16 vCPUs, summing to 2.1 h.", "r²SCAN single point, 8 runs (spin-polarised): from 2.7 min (16 atoms, 1,024 k-points) to 2.6 h (64 atoms, 48 k-points, cell with vacuum) on 16 vCPUs, summing to 3.7 h.", "Together these used 131 vCPU-hours.", "These runs were for 4 cuts of its faces together."]}}